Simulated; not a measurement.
{"formula": "CaMg2BiP", "space_group": "P3m1", "property": "refractive index and optical absorption", "method": {"name": "r²SCAN with spin–orbit coupling, by independent particles, with the shift that would give HSE06's gap without the coupling, and without excitons, local fields or phonons", "program": "dft", "known_error": "In our tests it missed 15 measured gaps of compounds of Tl, Pb or Bi by 0.4 eV on average, mostly too low, and eight refractive indices were 4% too high."}, "notes": ["Each transition is smeared by 0.1 eV, which limits how well an onset is placed.", "The remaining notes are on the crystal's structure and ground state.", "Without spin–orbit coupling, the gap in r²SCAN+rVV10 of a compound of Pb, Bi or Po can be far wider than the real one, as it is in PbTe and Bi₂Te₃.", "With spin–orbit coupling a gap in r²SCAN+rVV10 is usually too narrow, so it needn't be nearer the real one than the gap without."], "caution": "Some of these results are doubtful; see the notes after them.", "values": {"refractive_index_at_long_wavelengths": 3.06, "electronic_permittivity": 9.39, "refractive_index_at_589_nm": 3.74, "refractive_index_at_589_nm_by_polarisation": {"across c": 3.69, "along c": 3.84}, "birefringence_at_long_wavelengths": 0.109, "birefringence_at_589_nm": 0.149, "abbe_number": null, "onset_of_direct_absorption_at_1_per_μm_eV": 1.49, "onset_above_band_gap_eV": 0.83, "onset_of_direct_absorption_at_10_per_μm_eV": 2.04, "direct_absorption_at_589_nm_per_μm": 13, "efficiency_of_an_ideal_solar_cell_0.5_μm_thick_by_direct_absorption_percent": 11.4}, "structure": {"cell": {"a": 4.475, "c": 7.311}, "sites": [["Ca", "1a", 0, 0, 0], ["Mg", "1b", "1/3", "2/3", 0.3309], ["Mg", "1c", "2/3", "1/3", 0.5899], ["Bi", "1b", "1/3", "2/3", 0.7403], ["P", "1c", "2/3", "1/3", 0.2336]], "relaxed_in": "r²SCAN+rVV10", "starting_structure": "a calculated one from the Open Quantum Materials Database"}, "ground_state": {"method": "r²SCAN+rVV10", "program": "dft", "energy_above_hull_meV_per_atom": 65, "magnetic_order": "none"}, "notes_on_the_results": {"notes": ["Those differ slightly, which adds to the error of any difference between the runs, and can by itself fail a check.", "Every transition is moved up by 0.02 eV, which without the coupling would make the least direct gap 1.25 eV, as in HSE06. The coupling narrows r²SCAN's least direct gap by 0.53 eV, to 0.70 eV, which the shift makes 0.72 eV. It narrows r²SCAN's band gap by 0.54 eV, and the same change turns the 1.20 eV in HSE06 into 0.66 eV.", "Direct absorption that is under 1 per μm, but can still matter in a thick piece, begins at the least direct gap of 0.72 eV.", "Some polarisation reaches 1 per μm at 1.29 eV, and at 1.77 eV all of them do, a spread of 0.48 eV. By axis, it is first reached at 1.77 eV across c and 1.29 eV along c.", "Up to 8 eV, the mean ε₂, smoothed by 0.1 eV, has a peak of 18 at 4.0 eV.", "Light of 589 nm lies above the direct gap, so the index there is the real part of a complex one, which we haven't tested and which can change fast with the wavelength. The mean index doesn't rise from 656 nm to 486, where it is 3.72 and 3.71, so it has no Abbe number.", "Sunlight (AM1.5G) offers 61.1 mA/cm² above the band gap of 0.66 eV, of which a film 500 nm thick on a mirror, with no reflection at its front, absorbs 33.5 by direct transitions. With only the radiative loss of a perfect absorber with that gap, a film's efficiency would be 11.4%.", "Without the coupling, by the same functional and shift, absorption would reach 1 per μm at 1.84 eV, which is 0.64 eV above its band gap of 1.20 eV; the spread between polarisations would be 0.21 eV; at 589 nm the absorption would be 2.8 per μm and the index 3.78; a film's efficiency would be 18.8%."]}, "run_times": {"this_property": ["r²SCAN single point, 2 runs (5 atoms): 6 s (100 k-points) and 8 s (375 k-points) on 4 vCPUs (AMD EPYC).", "r²SCAN single point with band energies, 2 runs (5 atoms, 100 k-points): 8 s (bands at 26 k-points) and 9 s (bands at 69 k-points) on 4 vCPUs (AMD EPYC).", "HSE06 single point (5 atoms, 144 k-points): 13 s on 16 vCPUs (AMD EPYC).", "r²SCAN+SOC single point with band energies (5 atoms, 100 k-points, with a search for the band edges over many further k-points): 8 s on 16 vCPUs (AMD EPYC).", "r²SCAN+SOC single point with independent-particle optics (5 atoms, 288 k-points, 18,432-point k-mesh for the optics, 108 bands): 5.0 min on 16 vCPUs (AMD EPYC).", "r²SCAN single point with independent-particle optics (5 atoms, 288 k-points, 18,432-point k-mesh for the optics, 29 empty bands): 2.0 min on 16 vCPUs (AMD EPYC).", "r²SCAN single point with independent-particle optics (5 atoms, 196 k-points, 54 bands, k·p interpolation between the k-points): 26 s on 4 vCPUs (AMD EPYC).", "Together these used 2.0 vCPU-hours."]}}